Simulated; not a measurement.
{"formula": "KBi", "space_group": "P2_1/c", "property": "electric field gradients and quadrupole couplings", "method": {"name": "r²SCAN+rVV10", "program": "dft", "known_error": "In our tests on 74 crystals, 83 quadrupole couplings of various elements lay typically 10% from the measured ones, and within 25% four times in five, though small ones can be far off."}, "notes": ["The gradients are for atoms at rest. Vzz is the tensor's principal value of largest size. A coupling is the size of eQVzz/h, for the isotope's tabulated quadrupole moment Q (Stone, IAEA, INDC(NDS)-0833, 2021, and for Bi arXiv:2503.19488). A site's number counts its element's sites in the structure's order. The gradients are calculated with harder PAW data than usual, which can change the gradients at elements other than Bi by about a tenth.", "Spin–orbit coupling is left out, which can move the gradients at and beside Bi. In our tests it moved some heavy elements' by next to nothing, and Bi's in Bi₂Se₃ by over half.", "The remaining notes are on the crystal's structure and ground state.", "The ground state's band edges weren't searched for again with spin–orbit coupling, so its gap with that may be too wide. The ground state's two gaps alone don't show whether spin–orbit coupling has inverted the bands.", "Without spin–orbit coupling, the gap in r²SCAN+rVV10 of a compound of Pb, Bi or Po can be far wider than the real one, as it is in PbTe and Bi₂Te₃.", "With spin–orbit coupling a gap in r²SCAN+rVV10 is usually too narrow, unless the bands are inverted, so it needn't be nearer the real one than the gap without."], "caution": "Some of these results are doubtful; see the notes after them.", "structure": {"cell": {"a": 14.228, "b": 7.226, "c": 13.425, "beta": 113.77}, "sites": [["K", "4e", 0.1035, 0.2002, 0.4634], ["K", "4e", 0.1538, 0.5737, 0.6902], ["K", "4e", 0.3483, 0.6267, 0.0529], ["K", "4e", 0.3832, 0.133, 0.8566], ["Bi", "4e", 0.0808, 0.7044, 0.3894], ["Bi", "4e", 0.1102, 0.0669, 0.7286], ["Bi", "4e", 0.3862, 0.1154, 0.1277], ["Bi", "4e", 0.4244, 0.6463, 0.8175]], "relaxed_in": "r²SCAN+rVV10", "starting_structure": "a calculated one from the Materials Project"}, "values": {"sites": {"K1": {"Vzz_1e21_V_per_m2": 1.38, "asymmetry": 0.92, "isotope": "39K", "quadrupole_coupling_size_MHz": 2.01, "highest_NQR_line_MHz": 1.14}, "K2": {"Vzz_1e21_V_per_m2": -0.89, "asymmetry": 0.86, "isotope": "39K", "quadrupole_coupling_size_MHz": 1.3, "highest_NQR_line_MHz": 0.726}, "K3": {"Vzz_1e21_V_per_m2": 1.49, "asymmetry": 0.61, "isotope": "39K", "quadrupole_coupling_size_MHz": 2.18, "highest_NQR_line_MHz": 1.15}, "K4": {"Vzz_1e21_V_per_m2": 0.89, "asymmetry": 0.85, "isotope": "39K", "quadrupole_coupling_size_MHz": 1.3, "highest_NQR_line_MHz": 0.722}, "Bi1": {"Vzz_1e21_V_per_m2": -93.7, "asymmetry": 0.36, "Vzz_axis": "at 86° to its shortest bond (to Bi)", "isotope": "209Bi", "quadrupole_coupling_size_MHz": 956, "highest_NQR_line_MHz": 158}, "Bi2": {"Vzz_1e21_V_per_m2": -95.6, "asymmetry": 0.33, "Vzz_axis": "at 86° to its shortest bond (to Bi)", "isotope": "209Bi", "quadrupole_coupling_size_MHz": 975, "highest_NQR_line_MHz": 161}, "Bi3": {"Vzz_1e21_V_per_m2": -94.6, "asymmetry": 0.3, "Vzz_axis": "at 84° to its shortest bond (to Bi)", "isotope": "209Bi", "quadrupole_coupling_size_MHz": 965, "highest_NQR_line_MHz": 160}, "Bi4": {"Vzz_1e21_V_per_m2": -98.9, "asymmetry": 0.4, "Vzz_axis": "at 87° to its shortest bond (to Bi)", "isotope": "209Bi", "quadrupole_coupling_size_MHz": 1009, "highest_NQR_line_MHz": 166}}}, "ground_state": {"method": "r²SCAN+rVV10", "program": "dft", "energy_above_hull_meV_per_atom": 0, "magnetic_order": "none"}, "notes_on_the_results": {"notes": ["By Löwdin's projections, Bi2's p orbital along the axis of Vzz holds 1.66 electrons, and the two across it 1.06 each on average; Bi3's p orbital along the axis of Vzz holds 1.66 electrons, and the two across it 1.07 each on average; Bi4's p orbital along the axis of Vzz holds 1.67 electrons, and the two across it 1.07 each on average. These counts move charge from anions to cations, so they compare only between sites with like neighbours, and to about 0.03 electron. In our tests such counts followed large changes of a gradient, but not always those of about 10%.", "Where the asymmetry is near 1, Vzz's sign and axis say little."]}, "run_times": {"this_property": ["r²SCAN+rVV10 single point with electric field gradients (32 atoms, 32 k-points, 800 eV cutoff): 2.1 min on 16 vCPUs (Intel Xeon).", "r²SCAN+rVV10 single point (32 atoms, 32 k-points): 45 s on 16 vCPUs (AMD EPYC).", "Together these used 46 vCPU-minutes."]}}